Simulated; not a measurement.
{"formula": "Ni6ZnP3", "space_group": "Cmc2_1", "property": "electric field gradients and quadrupole couplings", "method": {"name": "r²SCAN", "program": "our DFT code", "known_error": "In our tests on 74 crystals, 83 quadrupole couplings of various elements lay typically 10% from the measured ones, and within 25% four times in five, though small ones can be far off."}, "notes": ["The gradients are for atoms at rest. Vzz is the tensor's principal value of largest size. A coupling is the size of eQVzz/h, for the isotope's tabulated quadrupole moment Q (Stone, IAEA, INDC(NDS)-0833, 2021). A site's number counts its element's sites in the structure's order.", "The gradient at Ni1, Ni2, Ni3 and Ni4 is less sure than the known error says. In our repeats of gradients over 0.3 × 10²¹ V/m² that passed our other checks, our DFT code's and VASP's sizes differed by over a quarter at 17 of 48 sites of Ni and 12 of 44 of Ir, against 4% of all others."], "caution": "Some of these results are doubtful; see the notes after them.", "structure": {"cell": {"a": 7.992, "b": 10.575, "c": 5.594}, "sites": [["Ni", "4a", 0, 0.0196, 0], ["Ni", "4a", 0, 0.2569, 0.1393], ["Ni", "8b", 0.1782, 0.4662, 0.0834], ["Ni", "8b", 0.226, 0.2961, 0.4508], ["Zn", "4a", 0, 0.2008, 0.7103], ["P", "4a", 0, 0.4142, 0.3854], ["P", "8b", 0.1764, 0.112, 0.2831]], "relaxed_in": "r²SCAN", "starting_structure": "a calculated one from the Alexandria database"}, "values": {"sites": {"Ni1": {"Vzz_1e21_V_per_m2": -3.96, "asymmetry": 0.7, "isotope": "61Ni", "quadrupole_coupling_size_MHz": 15.5, "highest_NQR_line_MHz": 8.36}, "Ni2": {"Vzz_1e21_V_per_m2": 2.95, "asymmetry": 0.45, "isotope": "61Ni", "quadrupole_coupling_size_MHz": 11.5, "highest_NQR_line_MHz": 5.96}, "Ni3": {"Vzz_1e21_V_per_m2": 1.66, "asymmetry": 0.63, "isotope": "61Ni", "quadrupole_coupling_size_MHz": 6.49, "highest_NQR_line_MHz": 3.45}, "Ni4": {"Vzz_1e21_V_per_m2": 3.97, "asymmetry": 0.3, "isotope": "61Ni", "quadrupole_coupling_size_MHz": 15.6, "highest_NQR_line_MHz": 7.89}, "Zn": {"Vzz_1e21_V_per_m2": 2.63, "asymmetry": 0.87, "Vzz_axis": "towards a neighbouring Ni", "isotope": "67Zn", "quadrupole_coupling_size_MHz": 7.75, "highest_NQR_line_MHz": 2.09}, "P1": {"Vzz_1e21_V_per_m2": 2.52, "asymmetry": 0.22}, "P2": {"Vzz_1e21_V_per_m2": 4.04, "asymmetry": 0.36}}}, "ground_state": {"method": "r²SCAN", "program": "our DFT code", "energy_above_hull_meV_per_atom": 64, "magnetic_order": "none"}, "notes_on_the_results": {"notes": ["At Ni1, Ni2, Ni3, Ni4, P1 and P2, a coarser mesh of k-points may change the gradient by up to a quarter, or by 0.04 × 10²¹ V/m² where it is small.", "Where the asymmetry is near 1, Vzz's sign and axis say little."]}, "run_times": {"this_property": ["Our DFT code, r²SCAN single point with electric field gradients, 2 runs (20 atoms): 80 s (420 k-points) and 2.0 min (768 k-points) on 16 vCPUs (Intel Xeon)."]}}